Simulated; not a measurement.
{"formula": "Mo2SeS3", "space_group": "P-6m2", "property": "phonon spectrum", "method": {"name": "harmonic phonons by finite displacements in r²SCAN+rVV10", "program": "The DFT code for the forces and phonopy 4.13 for the interpolation, with our own scripts for the force constants and sums", "known_error": "In our tests of r²SCAN on insulators without moments, the highest optical frequency at Γ, without any longitudinal shift, was typically 1.3% from the measured one (91 crystals) and the entropy at 298 K 1.2% (62), with nine in ten within about 6 and 4%, but one soft polar mode was 30% too low."}, "notes": ["The force constants are from frozen waves at 8 distinct wavevectors, on a superlattice that is at least 12 Å across.", "The LO–TO splitting is from Born charges and ε∞ found by perturbation theory with r²SCAN.", "The sums over the modes are given whether or not the crystal survives to each temperature, and leave out anharmonicity and thermal expansion.", "An instability between the calculated wavevectors could be missed, as could a weak one to a uniform strain.", "The Debye temperature is that of a Debye spectrum with the same mean frequency, and can lie far from the usual one, which rests on the sound waves.", "The dispersion's lines are in the reciprocal axes of the conventional cell, and run from Γ up to the wave that doubles the primitive cell. A point with * is interpolated, which is least sure for the lowest branches, and can make a real mode imaginary. At ζ = 0 the longitudinal modes have their shift for that direction."], "caution": "Some of these results are doubtful; see the notes after them.", "structure": {"cell": {"a": 3.204, "c": 25.206}, "sites": [["Mo", "1a", 0, 0, 0], ["Mo", "1b", 0, 0, 0.5], ["Mo", "2h", "1/3", "2/3", 0.2456], ["Se", "2h", "1/3", "2/3", 0.4328], ["S", "2g", 0, 0, 0.1843], ["S", "2g", 0, 0, 0.307], ["S", "2h", "1/3", "2/3", 0.0613]], "relaxed_in": "r²SCAN+rVV10", "starting_structure": "a calculated one from the Alexandria database"}, "values": {"has_imaginary_modes": null, "highest_frequency_cm-1": 468, "optical_frequencies_at_gamma_cm-1": [19, 19, 22, 22, 30, 30, 34, 38, 52, 172, 172, 248, 282, 282, 282, 282, 283, 283, 294, 294, 362, 378, 378, 378, 378, 379, 379, 409, 411, 413, 465, 467, 468], "frequencies_at_zone_boundary_cm-1": {"A": [10, 10, 12, 12, 18, 21, 26, 26, 28, 28, 46, 50, 172, 172, 248, 282, 282, 282, 282, 283, 283, 294, 294, 362, 378, 378, 378, 378, 379, 379, 409, 411, 413, 466, 467, 468], "M": [118, 149, 155, 156, 158, 163, 172, 175, 178, 192, 216, 232, 233, 234, 236, 294, 302, 303, 305, 310, 311, 326, 329, 332, 355, 355, 355, 357, 358, 358, 380, 381, 381, 405, 405, 405], "L": [118, 149, 155, 156, 158, 163, 172, 175, 178, 192, 216, 232, 233, 234, 236, 294, 302, 303, 305, 310, 311, 326, 329, 332, 355, 355, 355, 357, 358, 358, 381, 381, 381, 405, 405, 405]}, "dispersion_cm-1": {"(ζ, 0, 0)": {"ζ = 0": [0, 0, 0, 19, 19, 22, 22, 30, 30, 34, 38, 52, 172, 172, 248, 282, 282, 282, 282, 283, 283, 294, 296, 362, 378, 378, 378, 379, 379, 380, 409, 411, 413, 465, 467, 468], "ζ = 1/4": [78, 91, 96, 97, 97, 111, 112, 114, 142, 175, 176, 177, 183, 210, 229, 293, 294, 295, 297, 307, 320, 322, 323, 337, 357, 358, 358, 370, 370, 371, 408, 409, 411, 418, 419, 420], "ζ = 1/2": [118, 149, 155, 156, 158, 163, 172, 175, 178, 192, 216, 232, 233, 234, 236, 294, 302, 303, 305, 310, 311, 326, 329, 332, 355, 355, 355, 357, 358, 358, 381, 381, 381, 405, 405, 405]}, "(ζ, ζ, 0)": {"ζ = 0": [0, 0, 0, 19, 19, 22, 22, 30, 30, 34, 38, 52, 172, 172, 248, 282, 282, 282, 282, 283, 283, 294, 296, 362, 378, 378, 378, 379, 379, 380, 409, 411, 413, 465, 467, 468], "ζ = 1/3*": [132, 153, 175, 184, 185, 185, 187, 187, 188, 206, 219, 220, 235, 236, 237, 288, 304, 317, 317, 317, 320, 336, 336, 336, 337, 338, 339, 360, 360, 360, 369, 369, 370, 392, 392, 393], "ζ = 1/2": [118, 149, 155, 156, 158, 163, 172, 175, 178, 192, 216, 232, 233, 234, 236, 294, 302, 303, 305, 310, 311, 326, 329, 332, 355, 355, 355, 357, 358, 358, 381, 381, 381, 405, 405, 405]}, "(0, 0, ζ)": {"ζ = 0": [0, 0, 0, 19, 19, 22, 22, 30, 30, 34, 38, 52, 172, 172, 248, 282, 282, 282, 282, 283, 283, 294, 294, 362, 378, 378, 378, 378, 379, 379, 409, 411, 413, 466, 467, 468], "ζ = 1/4*": [6, 6, 10, 16, 16, 24, 24, 28, 29, 29, 43, 52, 172, 172, 248, 282, 282, 282, 282, 283, 283, 294, 294, 362, 378, 378, 378, 378, 379, 379, 409, 411, 413, 466, 467, 468], "ζ = 1/2": [10, 10, 12, 12, 18, 21, 26, 26, 28, 28, 46, 50, 172, 172, 248, 282, 282, 282, 282, 283, 283, 294, 294, 362, 378, 378, 378, 378, 379, 379, 409, 411, 413, 466, 467, 468]}}, "density_of_states": {"bin_width_cm-1": 25, "percent_of_modes": [0, 1, 2, 3, 4, 6, 8, 7, 7, 4, 0, 7, 11, 10, 14, 7, 8, 1, 1]}, "mean_frequency_cm-1": 272, "mean_frequency_by_element_cm-1": {"Mo": 243, "Se": 198, "S": 316}, "debye_temperature_of_the_mean_frequency_K": 522, "widest_gap_cm-1": 34, "branch_groups": [{"branches": 15, "range_cm-1": [0, 248], "kinetic_energy_percent": {"Mo": 45, "Se": 33, "S": 22}}, {"branches": 21, "range_cm-1": [282, 468], "kinetic_energy_percent": {"S": 70, "Mo": 25}}], "zero_point_energy_meV_per_atom": 50.6, "vibrational_free_energy_meV_per_atom": {"50 K": 50, "100 K": 49, "200 K": 38, "298 K": 19, "600 K": -79, "1000 K": -268}, "vibrational_entropy_J_per_K_mol_atoms": {"50 K": 1.3, "100 K": 5.2, "200 K": 14.8, "298 K": 22.7, "600 K": 38.7, "1000 K": 51.1}, "isochoric_heat_capacity_J_per_K_mol_atoms": {"50 K": 2.9, "100 K": 9.3, "200 K": 18.0, "298 K": 21.3, "600 K": 24.0, "1000 K": 24.6}, "isochoric_specific_heat_at_298_K_J_per_g_K": 0.349, "mean_on_site_force_constant_N_per_m": {"Mo": 401, "Se": 204, "S": 204}, "rms_displacement_along_one_axis_at_298_K_Å": null, "rms_displacement_along_one_axis_at_0_K_Å": null, "rms_displacement_by_axis_at_298_K_Å": null}, "ground_state": {"method": "r²SCAN+rVV10", "program": "dft", "energy_above_hull_meV_per_atom": 9, "magnetic_order": "none"}, "notes_on_the_results": {"notes": ["The optical frequencies at Γ are without the shift of the longitudinal modes, which takes none above the highest.", "The zone's boundary is listed only where a wave doubles the cell. The softest mode there has 46% of its kinetic energy on Mo, 40% on Se and 14% on S, and moves the atoms mostly perpendicular to c.", "A mode at Γ or on the zone's boundary is too soft, beside the calculation's noise, to be sure of its frequency or that it's real, so the displacements are unsettled and may be far off, and the sums at 50 to 200 K are less sure than the rest.", "The remaining notes are on the crystal's structure and ground state.", "The crystal's relaxation began in space group P3m1 with 12 atoms in the primitive cell, and ended within 0.03 Å of the higher symmetry of space group P-6m2.", "At its size, the gap in r²SCAN+rVV10 is typically 20 to 40% too narrow, by our tests, and can be under half the real one."]}, "run_times": {"this_property": ["r²SCAN+rVV10 single point (12 atoms, 384 k-points): 28 s on 4 vCPUs (AMD EPYC).", "r²SCAN+rVV10 single point, 87 runs: from 27 s (12 atoms, 384 k-points) to 3.2 min (48 atoms, 96 k-points) on 16 vCPUs, summing to 2.3 h.", "r²SCAN DFPT permittivity and Born charges with their ground state (12 atoms, 200 k-points, further k-points of its own for the field's response): 32 s on 16 vCPUs (AMD EPYC).", "phonopy, phonon spectrum and thermal properties from given force constants (12 atoms): 3 s on 4 vCPUs (AMD EPYC).", "phonopy, phonon density of states from given force constants (12 atoms): 3 s on 4 vCPUs (AMD EPYC).", "phonopy, phonon dispersion from given force constants (12 atoms): 2 s on 4 vCPUs (AMD EPYC).", "Together these used 37 vCPU-hours."]}}